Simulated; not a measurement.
{"formula": "FeGeO", "space_group": "Amm2", "property": "Bader charges", "method": {"name": "r²SCAN, with Bader's analysis of the density", "program": "our DFT code", "known_error": "In our tests on over 100 crystals, our DFT code's and VASP's mean charges of an element differed by 0.01 e in the median, and by about 0.3 e at most, in perchlorates, where our DFT code's match a calculation with all the electrons."}, "notes": ["Sites are numbered by element in the order of the structure's list, and are given only where an element's atoms differ by 0.05 e or more.", "A Bader charge is not an oxidation state: in a salt it's usually smaller, and in an alloy it also counts how the atoms share the space.", "Our own script averages the atoms' charges, and gives any maximum of the density on a bond between two like atoms of a non-metal or metalloid to those atoms.", "Electrons between the atoms, as in an electride, count as an atom's unless the density has a maximum there.", "The remaining notes are on the crystal's structure and ground state.", "Without a U, r²SCAN can turn an insulating oxide or halide with moments into a metal.", "r²SCAN can give a metal moments that are too large, or that the real one lacks, and can choose the wrong order."], "caution": "The crystal's structure or ground state is in some doubt; see the notes after the results.", "values": {"mean_charges_e": {"Fe": 1.16, "Ge": 0.08, "O": -1.24}, "charges_of_unlike_sites_e": {"Ge1": -0.45, "Ge2": 0.6}, "mean_basin_volumes_Å3": {"Fe": 9.8, "Ge": 17.9, "O": 11.7}}, "structure": {"cell": {"a": 10.194, "b": 2.859, "c": 5.404}, "sites": [["Fe", "4c", 0.1963, 0, 0], ["Ge", "2a", 0, 0, 0.3315], ["Ge", "2b", 0.5, 0, 0.7006], ["O", "4c", 0.2894, 0, 0.6921]], "relaxed_in": "r²SCAN", "starting_structure": "a calculated one from the Alexandria database"}, "ground_state": {"method": "r²SCAN", "program": "our DFT code", "energy_above_hull_meV_per_atom": 300, "magnetic_order": "antiferromagnetic"}, "notes_on_the_results": {"notes": ["The remaining notes are on the crystal's structure and ground state.", "Against the structure on which the magnetic orders were first compared, the lowest one's relaxation strains the crystal by up to 3.9% and shifts atoms by up to 0.09 Å."]}, "run_times": {"this_property": ["Our DFT code, r²SCAN single point with Bader charges (12 atoms, 768 k-points, spin-polarised): 72 s on 16 vCPUs (AMD EPYC)."]}}